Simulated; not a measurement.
{"formula": "YAgSe2", "space_group": "P2_12_12_1", "property": "Pockels effect", "method": {"name": "r²SCAN perturbation theory for χ⁽²⁾, the Raman tensors, the Born charges and the vibrations at Γ, in a clamped cell at 0 K and at low optical frequency", "program": "The DFT code, with our own scripts for combining those by Veithen, Gonze and Ghosez's formula", "known_error": "In our tests on ten bulk crystals with gaps over 1.5 eV in r²SCAN, a main entry was typically 16% from the measured one and 0.6 to 1.3 times it, but three or four times off against films of AlN and GaN, and other entries were rougher."}, "notes": ["r is in Voigt's notation, with x, y and z along a, b and c. Symmetry gives the entries that aren't listed, and all change sign in the inverted crystal.", "Each largest value is over all polarisations of the light and directions of the field. The field's sense, which isn't given, is the one that makes r positive, and its parts' signs follow that.", "A field E changes the refractive index n by −n³rE/2.", "The remaining notes are on the crystal's structure and ground state.", "A real form can lie above another if it is made at high pressure or temperature. DFT can also misrank two forms, as r²SCAN puts rutile above anatase, and hcp Co above bcc.", "r²SCAN puts Cu's and Ag's filled d levels too high, so such a compound's gap is typically 0.6 to 1.1 eV too narrow, and can close."], "structure": {"cell": {"a": 4.243, "b": 6.821, "c": 13.787}, "sites": [["Ag", "4a", 0.005, 0.2051, 0.3743], ["Y", "4a", 0.2302, 0.7055, 0.3725], ["Se", "4a", 0.2305, 0.5905, 0.7262], ["Se", "4a", 0.2349, 0.991, 0.5258]], "relaxed_in": "r²SCAN", "starting_structure": "a calculated one from the Materials Project"}, "values": {"largest_r_pm_per_V": 1.58, "largest_n3r_pm_per_V": 33.3, "largest_n3r_over_the_permittivity_along_the_field_pm_per_V": 2.02, "of_the_largest_r": {"light_polarised": "at θ = 58° from z and φ = 48° from x", "field": "at θ = 48° from z and φ = 36° from x", "electrons_part_pm_per_V": 0.06, "ions_part_pm_per_V": 1.52, "clamped_permittivity_along_the_field": 16.6, "vibrations_that_give_most": [{"frequency_cm-1": 134, "part_pm_per_V": 0.32, "kinetic_energy": "80% on Se and 11% on Y"}, {"frequency_cm-1": 52, "part_pm_per_V": 0.3, "kinetic_energy": "70% on Ag, 19% on Se and 11% on Y"}, {"frequency_cm-1": 147, "part_pm_per_V": 0.26, "kinetic_energy": "60% on Y and 39% on Se"}]}, "of_the_largest_n3r_over_the_permittivity": {"light_polarised": "at θ = 55° from z and φ = 49° from x", "field": "at θ = 54° from z and φ = 45° from x", "refractive_index": 2.763, "r_pm_per_V": 1.56, "electrons_part_pm_per_V": 0.06, "ions_part_pm_per_V": 1.5, "clamped_permittivity_along_the_field": 16.2, "vibrations_that_give_most": [{"frequency_cm-1": 52, "part_pm_per_V": 0.31, "kinetic_energy": "70% on Ag, 19% on Se and 11% on Y"}, {"frequency_cm-1": 147, "part_pm_per_V": 0.26, "kinetic_energy": "60% on Y and 39% on Se"}]}, "r_pm_per_V": {"r63": 1.47, "r41": 1.42, "r52": 1.17}, "electrons_parts_pm_per_V": {"r63": 0.05, "r41": 0.05, "r52": 0.05}, "ions_parts_pm_per_V": {"r63": 1.41, "r41": 1.37, "r52": 1.11}, "refractive_indices_for_light_polarised": {"along a": 2.674, "along b": 2.802, "along c": 2.801}}, "ground_state": {"method": "r²SCAN", "program": "dft", "energy_above_hull_meV_per_atom": 10, "magnetic_order": "none"}, "notes_on_the_results": {"notes": ["The electrons' response keeps r²SCAN's own gap, which is about 1.6 eV on its k-mesh, though a mesh can miss the band edges. The cell is clamped, as above its acoustic resonances, so the part that a piezoelectric strain adds is left out.", "The product n³r is largest for about the same light and field as r.", "The remaining notes are on the crystal's structure and ground state.", "The crystal lies 10 meV per atom above another structure of this formula, one built by analogy with a form of YAgTe₂, in space group P-42_1m."]}, "run_times": {"this_property": ["r²SCAN DFPT Raman tensors and χ⁽²⁾ with their ground state (16 atoms, 48 k-points, 336-point k-mesh for the density and further k-points of its own for the field's response): 12 min on 16 vCPUs (AMD EPYC).", "r²SCAN DFPT Γ-point phonons, permittivity and Born charges with their ground state (16 atoms, 48 k-points, further k-points of its own for the field's response): 3.0 min on 16 vCPUs (AMD EPYC).", "Together these used 4.0 vCPU-hours."]}}